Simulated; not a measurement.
{"series": "Selective deposition: CF₃COOH [trifluoroacetic acid] on each surface", "what_changes": "the surface", "about": "These values are gathered from the members' own records, and the series may have further members that aren't given here. A pair of members is compared in the methods that have both. The methods disagree on it if two put it in opposite orders, each by more than any stated margin, and it's otherwise too close to tell if one is within that margin. Signs are counted likewise. A percentage is null where the mean size is within the margin. Agreement between methods doesn't show that they're right.", "quantities": [{"quantity": "the whole molecule's adsorption energy, in eV", "methods_and_checks": ["Plane-wave PAW DFT on slabs in the DFT code. Learned potentials proposed the structures, r²SCAN+rVV10 converged them, and any other method is a single point on those. Energies have no zero-point terms. The fastest of the searched reactions is taken for each member, by transition-state theory at 250 °C and 10 Pa, so its sort can change along the series. No rate can exceed the gas's collisions with a site. A star marks what is bound to the surface, and an amorphous face is one small patch, whose sites may not be typical. A product can fall back until its by-product leaves, or until a further step uses it up, which is assumed to take a second. An H atom that splits off an arriving molecule on a metal is assumed not to return. This method's transition states missed our check against measurements: r²SCAN+rVV10 put 18 of 19, mostly of small molecules on silicon and metals, lower against the gas than experiments do, and was off by 0.38 eV on average (76% of their mean size, or 3.7 decades in a rate at 250 °C), and rev-vdW-DF2 by 0.30 eV (59%). A second check judged r²SCAN+rVV10's mean errors by pass marks that we fixed beforehand. Its measurements are mostly of small molecules, and its desorptions mostly of weakly bound ones, near 200 K. The 55 free-energy barriers to desorption from metals were 22% off, mostly too high, which passes, but is no better than guessing one value for all (rev-vdW-DF2 was 30% off, mostly too low, and misses). Without Au and Ag r²SCAN+rVV10's error is 32%, which would miss. The 31 on bare oxides and graphite were 18% off, which passes (rev-vdW-DF2 was 29% off, and misses). The 20 prefactors of desorption were 1.5 decades off, mostly too high, which only just passes, but is no better than guessing one value for all. The 16 free-energy barriers to a first reaction on metals were 26% off, mostly too low, which misses (rev-vdW-DF2 was 26% off, mostly too low, and misses). The 14 free-energy barriers to a layer's decomposition on metals were 51% off, mostly too high, which misses, and is no better than guessing one value for all (rev-vdW-DF2 was 50% off, and misses). The worst was four times too high, in a perfect layer that left its fragments no free site, and 3 more layers gave no value. The 10 chances that a precursor reacts at a collision were 4.2 decades off, too high in 8, which misses, and is no better than guessing one value for all (rev-vdW-DF2 was 4.0 decades off, too high in 8, and misses). About half of those references are our estimates from the dose that saturates a face, whereas the calculation is for its best site. The 12 chances that H₂ or CH₄ reacts at a collision with a metal were 1.6 decades off, too high in 12, which passes (rev-vdW-DF2 was 1.0 decades off, too high in 10, and passes). The 43 full layers' densities were 27% off, which misses. On metals the outcome was right for 42 of 43 molecules that react on heating, and 18 of 27 that leave whole, which misses. Another 5 of its slowest cases hadn't ended. No rate was checked for a precursor of Mo, Ru or Hf, on a native oxide, or for any precursor on a layer. These are calculated steps on ideal slabs, and no forecast of whether or where a film grows, even where the methods agree. A rule that we built on such steps called 22 of 50 published cases of selective deposition rightly (44%), where always saying “no selectivity” gets 25."], "members": [{"member": "amorphous Al₂O₃ with 7.2 OH per nm²", "r²SCAN+rVV10": -1.4, "rev-vdW-DF2": -1.24, "optB88-vdW": -1.39, "HSE06-D3(BJ)": -1.27, "ωB97M-V": -1.28}, {"member": "amorphous HfO₂ with 6.7 OH per nm²", "r²SCAN+rVV10": -1.22, "rev-vdW-DF2": -1.0, "optB88-vdW": -1.17, "HSE06-D3(BJ)": -1.09, "ωB97M-V": -1.16}, {"member": "amorphous SiO₂ with 4.1 OH per nm²", "r²SCAN+rVV10": -1.03, "rev-vdW-DF2": -0.92, "optB88-vdW": -1.11, "HSE06-D3(BJ)": -0.98, "ωB97M-V": -0.98}, {"member": "amorphous Si₃N₄ with 4.3 NH₂ and 4.3 NH per nm²", "r²SCAN+rVV10": -0.96, "rev-vdW-DF2": -0.85, "optB88-vdW": -0.99, "HSE06-D3(BJ)": -0.92, "ωB97M-V": -0.92}, {"member": "bare Cu(111)", "r²SCAN+rVV10": -0.59, "rev-vdW-DF2": -0.4, "optB88-vdW": -0.46}, {"member": "bare Mo(110)", "r²SCAN+rVV10": -2.39, "rev-vdW-DF2": -2.1, "optB88-vdW": -2.17}, {"member": "bare Ru(0001)", "r²SCAN+rVV10": -1.41, "rev-vdW-DF2": -1.08, "optB88-vdW": -1.12}, {"member": "bare TiN(100)", "r²SCAN+rVV10": -1.7, "rev-vdW-DF2": -1.25, "optB88-vdW": -1.49}, {"member": "bare W(110)", "r²SCAN+rVV10": -2.51, "rev-vdW-DF2": -2.15, "optB88-vdW": -2.2}, {"member": "methylated amorphous SiO₂ (a model of SiOCH), with 2.8 Si–CH₃ and 1.4 OH per nm²", "r²SCAN+rVV10": -0.83, "rev-vdW-DF2": -0.76, "optB88-vdW": -0.88, "HSE06-D3(BJ)": -0.8, "ωB97M-V": -0.79}], "agreement": {"margin": 0.03, "all methods": {"on_each_member's_sign": {"agree": 10, "disagree": 0}, "on_each_pair's_order": {"agree": 40, "disagree": 1, "too_close_to_tell": 4}}, "rev-vdW-DF2 against r²SCAN+rVV10": {"on_each_member's_sign": {"agree": 10, "disagree": 0}, "on_each_pair's_order": {"agree": 43, "disagree": 0, "too_close_to_tell": 2}, "mean_difference": 0.229, "mean_absolute_difference_as_percent_of_the_mean_size": 16.3, "mean_absolute_difference_in_changes_between_members_as_percent_of_their_mean_size": 20.1}, "optB88-vdW against r²SCAN+rVV10": {"on_each_member's_sign": {"agree": 10, "disagree": 0}, "on_each_pair's_order": {"agree": 41, "disagree": 1, "too_close_to_tell": 3}, "mean_difference": 0.106, "mean_absolute_difference_as_percent_of_the_mean_size": 9.8, "mean_absolute_difference_in_changes_between_members_as_percent_of_their_mean_size": 23.5}, "HSE06-D3(BJ) against r²SCAN+rVV10": {"on_each_member's_sign": {"agree": 5, "disagree": 0}, "on_each_pair's_order": {"agree": 10, "disagree": 0}, "mean_difference": 0.076, "mean_absolute_difference_as_percent_of_the_mean_size": 7.0, "mean_absolute_difference_in_changes_between_members_as_percent_of_their_mean_size": 20.7}, "ωB97M-V against r²SCAN+rVV10": {"on_each_member's_sign": {"agree": 5, "disagree": 0}, "on_each_pair's_order": {"agree": 10, "disagree": 0}, "mean_difference": 0.062, "mean_absolute_difference_as_percent_of_the_mean_size": 5.7, "mean_absolute_difference_in_changes_between_members_as_percent_of_their_mean_size": 12.9}}}, {"quantity": "the energy of the fastest reaction's top, from the reactants, in eV", "methods_and_checks": ["Plane-wave PAW DFT on slabs in the DFT code. Learned potentials proposed the structures, r²SCAN+rVV10 converged them, and any other method is a single point on those. Energies have no zero-point terms. The fastest of the searched reactions is taken for each member, by transition-state theory at 250 °C and 10 Pa, so its sort can change along the series. No rate can exceed the gas's collisions with a site. A star marks what is bound to the surface, and an amorphous face is one small patch, whose sites may not be typical. A product can fall back until its by-product leaves, or until a further step uses it up, which is assumed to take a second. An H atom that splits off an arriving molecule on a metal is assumed not to return. This method's transition states missed our check against measurements: r²SCAN+rVV10 put 18 of 19, mostly of small molecules on silicon and metals, lower against the gas than experiments do, and was off by 0.38 eV on average (76% of their mean size, or 3.7 decades in a rate at 250 °C), and rev-vdW-DF2 by 0.30 eV (59%). A second check judged r²SCAN+rVV10's mean errors by pass marks that we fixed beforehand. Its measurements are mostly of small molecules, and its desorptions mostly of weakly bound ones, near 200 K. The 55 free-energy barriers to desorption from metals were 22% off, mostly too high, which passes, but is no better than guessing one value for all (rev-vdW-DF2 was 30% off, mostly too low, and misses). Without Au and Ag r²SCAN+rVV10's error is 32%, which would miss. The 31 on bare oxides and graphite were 18% off, which passes (rev-vdW-DF2 was 29% off, and misses). The 20 prefactors of desorption were 1.5 decades off, mostly too high, which only just passes, but is no better than guessing one value for all. The 16 free-energy barriers to a first reaction on metals were 26% off, mostly too low, which misses (rev-vdW-DF2 was 26% off, mostly too low, and misses). The 14 free-energy barriers to a layer's decomposition on metals were 51% off, mostly too high, which misses, and is no better than guessing one value for all (rev-vdW-DF2 was 50% off, and misses). The worst was four times too high, in a perfect layer that left its fragments no free site, and 3 more layers gave no value. The 10 chances that a precursor reacts at a collision were 4.2 decades off, too high in 8, which misses, and is no better than guessing one value for all (rev-vdW-DF2 was 4.0 decades off, too high in 8, and misses). About half of those references are our estimates from the dose that saturates a face, whereas the calculation is for its best site. The 12 chances that H₂ or CH₄ reacts at a collision with a metal were 1.6 decades off, too high in 12, which passes (rev-vdW-DF2 was 1.0 decades off, too high in 10, and passes). The 43 full layers' densities were 27% off, which misses. On metals the outcome was right for 42 of 43 molecules that react on heating, and 18 of 27 that leave whole, which misses. Another 5 of its slowest cases hadn't ended. No rate was checked for a precursor of Mo, Ru or Hf, on a native oxide, or for any precursor on a layer. These are calculated steps on ideal slabs, and no forecast of whether or where a film grows, even where the methods agree. A rule that we built on such steps called 22 of 50 published cases of selective deposition rightly (44%), where always saying “no selectivity” gets 25."], "members": [{"member": "amorphous Al₂O₃ with 7.2 OH per nm²", "note": "OH* + CF₃COOH → O₂CCF₃* + H₂O. One of its bonds parts where no saddle was located, so its saddle is that of another stage. In r²SCAN+rVV10 its products lie 1.09 eV above that top, which can matter more to its rate.", "r²SCAN+rVV10": -1.36, "rev-vdW-DF2": -1.12, "optB88-vdW": -1.24, "HSE06-D3(BJ)": -1.25, "ωB97M-V": -1.35}, {"member": "amorphous HfO₂ with 6.7 OH per nm²", "note": "OH* + CF₃COOH → O₂CCF₃* + H₂O. A path with no barrier was found."}, {"member": "amorphous SiO₂ with 4.1 OH per nm²", "note": "OH* + CF₃COOH → O₂CCF₃* + H₂O.", "r²SCAN+rVV10": 0.07, "rev-vdW-DF2": 0.17, "optB88-vdW": 0.06, "HSE06-D3(BJ)": 0.19, "ωB97M-V": 0.2}, {"member": "amorphous Si₃N₄ with 4.3 NH₂ and 4.3 NH per nm²", "note": "NH₂* + CF₃COOH → O₂CCF₃* + NH₃. Another reaction is quicker, but mostly turns back (CF₃COOH → C₂O₂F₃* + H*).", "r²SCAN+rVV10": -0.36, "rev-vdW-DF2": -0.29, "optB88-vdW": -0.45, "HSE06-D3(BJ)": -0.28, "ωB97M-V": -0.39}, {"member": "bare Cu(111)", "note": "CF₃COOH → O₂CCF₃* + H*.", "r²SCAN+rVV10": -0.09, "rev-vdW-DF2": 0.13, "optB88-vdW": 0.08}, {"member": "bare Mo(110)", "note": "CF₃COOH → C₂OF₃* + O* + H*, in which further bonds part too. Bonds other than its own changed too, and the energies include that.", "r²SCAN+rVV10": -1.74, "rev-vdW-DF2": -1.48, "optB88-vdW": -1.5}, {"member": "bare Ru(0001)", "note": "CF₃COOH → O₂CCF₃* + H*.", "r²SCAN+rVV10": -0.74, "rev-vdW-DF2": -0.56, "optB88-vdW": -0.59}, {"member": "bare TiN(100)", "note": "CF₃COOH → O₂CCF₃* + H*, with the H going to the face's N. A path with no barrier was found."}, {"member": "bare W(110)", "note": "CF₃COOH → C₂OF₃* + O* + H*, in which further bonds part too. Bonds other than its own changed too, and the energies include that.", "r²SCAN+rVV10": -1.86, "rev-vdW-DF2": -1.55, "optB88-vdW": -1.53}, {"member": "methylated amorphous SiO₂ (a model of SiOCH), with 2.8 Si–CH₃ and 1.4 OH per nm²", "note": "OH* + CF₃COOH → O₂CCF₃* + H₂O.", "r²SCAN+rVV10": 0.18, "rev-vdW-DF2": 0.28, "optB88-vdW": 0.15, "HSE06-D3(BJ)": 0.29, "ωB97M-V": 0.18}], "agreement": {"margin": 0.03, "all methods": {"on_each_member's_sign": {"agree": 7, "disagree": 1}, "on_each_pair's_order": {"agree": 25, "disagree": 0, "too_close_to_tell": 3}}, "rev-vdW-DF2 against r²SCAN+rVV10": {"on_each_member's_sign": {"agree": 7, "disagree": 1}, "on_each_pair's_order": {"agree": 28, "disagree": 0}, "mean_difference": 0.185, "mean_absolute_difference_as_percent_of_the_mean_size": 23.1, "mean_absolute_difference_in_changes_between_members_as_percent_of_their_mean_size": 10.7}, "optB88-vdW against r²SCAN+rVV10": {"on_each_member's_sign": {"agree": 7, "disagree": 1}, "on_each_pair's_order": {"agree": 26, "disagree": 0, "too_close_to_tell": 2}, "mean_difference": 0.11, "mean_absolute_difference_as_percent_of_the_mean_size": 17.8, "mean_absolute_difference_in_changes_between_members_as_percent_of_their_mean_size": 17.7}, "HSE06-D3(BJ) against r²SCAN+rVV10": {"on_each_member's_sign": {"agree": 4, "disagree": 0}, "on_each_pair's_order": {"agree": 6, "disagree": 0}, "mean_difference": 0.105, "mean_absolute_difference_as_percent_of_the_mean_size": 21.3, "mean_absolute_difference_in_changes_between_members_as_percent_of_their_mean_size": 2.4}, "ωB97M-V against r²SCAN+rVV10": {"on_each_member's_sign": {"agree": 4, "disagree": 0}, "on_each_pair's_order": {"agree": 5, "disagree": 0, "too_close_to_tell": 1}, "mean_difference": 0.0275, "mean_absolute_difference_as_percent_of_the_mean_size": 8.6, "mean_absolute_difference_in_changes_between_members_as_percent_of_their_mean_size": 9.7}}}, {"quantity": "the fastest reaction's barrier from the bound molecule, in eV", "methods_and_checks": ["Plane-wave PAW DFT on slabs in the DFT code. Learned potentials proposed the structures, r²SCAN+rVV10 converged them, and any other method is a single point on those. Energies have no zero-point terms. The fastest of the searched reactions is taken for each member, by transition-state theory at 250 °C and 10 Pa, so its sort can change along the series. No rate can exceed the gas's collisions with a site. A star marks what is bound to the surface, and an amorphous face is one small patch, whose sites may not be typical. A product can fall back until its by-product leaves, or until a further step uses it up, which is assumed to take a second. An H atom that splits off an arriving molecule on a metal is assumed not to return. This method's transition states missed our check against measurements: r²SCAN+rVV10 put 18 of 19, mostly of small molecules on silicon and metals, lower against the gas than experiments do, and was off by 0.38 eV on average (76% of their mean size, or 3.7 decades in a rate at 250 °C), and rev-vdW-DF2 by 0.30 eV (59%). A second check judged r²SCAN+rVV10's mean errors by pass marks that we fixed beforehand. Its measurements are mostly of small molecules, and its desorptions mostly of weakly bound ones, near 200 K. The 55 free-energy barriers to desorption from metals were 22% off, mostly too high, which passes, but is no better than guessing one value for all (rev-vdW-DF2 was 30% off, mostly too low, and misses). Without Au and Ag r²SCAN+rVV10's error is 32%, which would miss. The 31 on bare oxides and graphite were 18% off, which passes (rev-vdW-DF2 was 29% off, and misses). The 20 prefactors of desorption were 1.5 decades off, mostly too high, which only just passes, but is no better than guessing one value for all. The 16 free-energy barriers to a first reaction on metals were 26% off, mostly too low, which misses (rev-vdW-DF2 was 26% off, mostly too low, and misses). The 14 free-energy barriers to a layer's decomposition on metals were 51% off, mostly too high, which misses, and is no better than guessing one value for all (rev-vdW-DF2 was 50% off, and misses). The worst was four times too high, in a perfect layer that left its fragments no free site, and 3 more layers gave no value. The 10 chances that a precursor reacts at a collision were 4.2 decades off, too high in 8, which misses, and is no better than guessing one value for all (rev-vdW-DF2 was 4.0 decades off, too high in 8, and misses). About half of those references are our estimates from the dose that saturates a face, whereas the calculation is for its best site. The 12 chances that H₂ or CH₄ reacts at a collision with a metal were 1.6 decades off, too high in 12, which passes (rev-vdW-DF2 was 1.0 decades off, too high in 10, and passes). The 43 full layers' densities were 27% off, which misses. On metals the outcome was right for 42 of 43 molecules that react on heating, and 18 of 27 that leave whole, which misses. Another 5 of its slowest cases hadn't ended. No rate was checked for a precursor of Mo, Ru or Hf, on a native oxide, or for any precursor on a layer. These are calculated steps on ideal slabs, and no forecast of whether or where a film grows, even where the methods agree. A rule that we built on such steps called 22 of 50 published cases of selective deposition rightly (44%), where always saying “no selectivity” gets 25."], "members": [{"member": "amorphous Al₂O₃ with 7.2 OH per nm²", "note": "OH* + CF₃COOH → O₂CCF₃* + H₂O. One of its bonds parts where no saddle was located, so its saddle is that of another stage. In r²SCAN+rVV10 its products lie 1.09 eV above that top, which can matter more to its rate.", "r²SCAN+rVV10": 0.04, "rev-vdW-DF2": 0.12, "optB88-vdW": 0.14, "HSE06-D3(BJ)": 0.02, "ωB97M-V": -0.07}, {"member": "amorphous SiO₂ with 4.1 OH per nm²", "note": "OH* + CF₃COOH → O₂CCF₃* + H₂O.", "r²SCAN+rVV10": 1.1, "rev-vdW-DF2": 1.1, "optB88-vdW": 1.17, "HSE06-D3(BJ)": 1.17, "ωB97M-V": 1.18}, {"member": "amorphous Si₃N₄ with 4.3 NH₂ and 4.3 NH per nm²", "note": "NH₂* + CF₃COOH → O₂CCF₃* + NH₃. Another reaction is quicker, but mostly turns back (CF₃COOH → C₂O₂F₃* + H*).", "r²SCAN+rVV10": 0.6, "rev-vdW-DF2": 0.57, "optB88-vdW": 0.54, "HSE06-D3(BJ)": 0.64, "ωB97M-V": 0.53}, {"member": "bare Cu(111)", "note": "CF₃COOH → O₂CCF₃* + H*.", "r²SCAN+rVV10": 0.5, "rev-vdW-DF2": 0.53, "optB88-vdW": 0.54}, {"member": "bare Mo(110)", "note": "CF₃COOH → C₂OF₃* + O* + H*, in which further bonds part too. Bonds other than its own changed too, and the energies include that.", "r²SCAN+rVV10": 0.65, "rev-vdW-DF2": 0.62, "optB88-vdW": 0.67}, {"member": "bare Ru(0001)", "note": "CF₃COOH → O₂CCF₃* + H*.", "r²SCAN+rVV10": 0.66, "rev-vdW-DF2": 0.51, "optB88-vdW": 0.53}, {"member": "bare W(110)", "note": "CF₃COOH → C₂OF₃* + O* + H*, in which further bonds part too. Bonds other than its own changed too, and the energies include that.", "r²SCAN+rVV10": 0.64, "rev-vdW-DF2": 0.61, "optB88-vdW": 0.66}, {"member": "methylated amorphous SiO₂ (a model of SiOCH), with 2.8 Si–CH₃ and 1.4 OH per nm²", "note": "OH* + CF₃COOH → O₂CCF₃* + H₂O.", "r²SCAN+rVV10": 1.01, "optB88-vdW": 1.03, "HSE06-D3(BJ)": 1.09, "ωB97M-V": 0.97}]}, {"quantity": "the fastest reaction's effective free-energy barrier G at 250 °C and 10 Pa, in eV, such that its rate for a site is (kT/h) exp(−G/kT)", "methods_and_checks": ["Plane-wave PAW DFT on slabs in the DFT code. Learned potentials proposed the structures, r²SCAN+rVV10 converged them, and any other method is a single point on those. Energies have no zero-point terms. The fastest of the searched reactions is taken for each member, by transition-state theory at 250 °C and 10 Pa, so its sort can change along the series. No rate can exceed the gas's collisions with a site. A star marks what is bound to the surface, and an amorphous face is one small patch, whose sites may not be typical. A product can fall back until its by-product leaves, or until a further step uses it up, which is assumed to take a second. An H atom that splits off an arriving molecule on a metal is assumed not to return. This method's transition states missed our check against measurements: r²SCAN+rVV10 put 18 of 19, mostly of small molecules on silicon and metals, lower against the gas than experiments do, and was off by 0.38 eV on average (76% of their mean size, or 3.7 decades in a rate at 250 °C), and rev-vdW-DF2 by 0.30 eV (59%). A second check judged r²SCAN+rVV10's mean errors by pass marks that we fixed beforehand. Its measurements are mostly of small molecules, and its desorptions mostly of weakly bound ones, near 200 K. The 55 free-energy barriers to desorption from metals were 22% off, mostly too high, which passes, but is no better than guessing one value for all (rev-vdW-DF2 was 30% off, mostly too low, and misses). Without Au and Ag r²SCAN+rVV10's error is 32%, which would miss. The 31 on bare oxides and graphite were 18% off, which passes (rev-vdW-DF2 was 29% off, and misses). The 20 prefactors of desorption were 1.5 decades off, mostly too high, which only just passes, but is no better than guessing one value for all. The 16 free-energy barriers to a first reaction on metals were 26% off, mostly too low, which misses (rev-vdW-DF2 was 26% off, mostly too low, and misses). The 14 free-energy barriers to a layer's decomposition on metals were 51% off, mostly too high, which misses, and is no better than guessing one value for all (rev-vdW-DF2 was 50% off, and misses). The worst was four times too high, in a perfect layer that left its fragments no free site, and 3 more layers gave no value. The 10 chances that a precursor reacts at a collision were 4.2 decades off, too high in 8, which misses, and is no better than guessing one value for all (rev-vdW-DF2 was 4.0 decades off, too high in 8, and misses). About half of those references are our estimates from the dose that saturates a face, whereas the calculation is for its best site. The 12 chances that H₂ or CH₄ reacts at a collision with a metal were 1.6 decades off, too high in 12, which passes (rev-vdW-DF2 was 1.0 decades off, too high in 10, and passes). The 43 full layers' densities were 27% off, which misses. On metals the outcome was right for 42 of 43 molecules that react on heating, and 18 of 27 that leave whole, which misses. Another 5 of its slowest cases hadn't ended. No rate was checked for a precursor of Mo, Ru or Hf, on a native oxide, or for any precursor on a layer. These are calculated steps on ideal slabs, and no forecast of whether or where a film grows, even where the methods agree. A rule that we built on such steps called 22 of 50 published cases of selective deposition rightly (44%), where always saying “no selectivity” gets 25."], "members": [{"member": "amorphous Al₂O₃ with 7.2 OH per nm²", "note": "OH* + CF₃COOH → O₂CCF₃* + H₂O. One of its bonds parts where no saddle was located, so its saddle is that of another stage. In r²SCAN+rVV10 its products lie 1.09 eV above that top, which can matter more to its rate. In r²SCAN+rVV10 that rate is 10^4.1 s⁻¹.", "optB88-vdW": 0.98, "HSE06-D3(BJ)": 0.94}, {"member": "amorphous HfO₂ with 6.7 OH per nm²", "note": "OH* + CF₃COOH → O₂CCF₃* + H₂O. A path with no barrier was found. In r²SCAN+rVV10 that rate is 10^4.3 s⁻¹.", "r²SCAN+rVV10": 0.9, "rev-vdW-DF2": 0.9, "optB88-vdW": 0.9, "HSE06-D3(BJ)": 0.9, "ωB97M-V": 0.9}, {"member": "amorphous SiO₂ with 4.1 OH per nm²", "note": "OH* + CF₃COOH → O₂CCF₃* + H₂O. In r²SCAN+rVV10 that rate is 10^-3.0 s⁻¹.", "r²SCAN+rVV10": 1.67, "rev-vdW-DF2": 1.77, "optB88-vdW": 1.66, "HSE06-D3(BJ)": 1.79, "ωB97M-V": 1.8}, {"member": "amorphous Si₃N₄ with 4.3 NH₂ and 4.3 NH per nm²", "note": "NH₂* + CF₃COOH → O₂CCF₃* + NH₃. Another reaction is quicker, but mostly turns back (CF₃COOH → C₂O₂F₃* + H*). In r²SCAN+rVV10 that rate is 10^1.9 s⁻¹.", "r²SCAN+rVV10": 1.16, "rev-vdW-DF2": 1.23, "optB88-vdW": 1.07, "HSE06-D3(BJ)": 1.24, "ωB97M-V": 1.13}, {"member": "bare Cu(111)", "note": "CF₃COOH → O₂CCF₃* + H*. In r²SCAN+rVV10 that rate is 10^2.2 s⁻¹. By r²SCAN+rVV10 at 250 °C its H could return within a second, so its rate holds only if that H is carried off.", "r²SCAN+rVV10": 1.12, "rev-vdW-DF2": 1.34, "optB88-vdW": 1.29}, {"member": "bare Mo(110)", "note": "CF₃COOH → C₂OF₃* + O* + H*, in which further bonds part too. Bonds other than its own changed too, and the energies include that. In r²SCAN+rVV10 that rate is 10^4.3 s⁻¹. Even unreacted, the molecule stays bound for over a second.", "r²SCAN+rVV10": 0.9, "rev-vdW-DF2": 0.9, "optB88-vdW": 0.9}, {"member": "bare Ru(0001)", "note": "CF₃COOH → O₂CCF₃* + H*. In r²SCAN+rVV10 that rate is 10^4.3 s⁻¹.", "r²SCAN+rVV10": 0.9, "rev-vdW-DF2": 0.9, "optB88-vdW": 0.9}, {"member": "bare TiN(100)", "note": "CF₃COOH → O₂CCF₃* + H*, with the H going to the face's N. A path with no barrier was found. In r²SCAN+rVV10 that rate is 10^4.3 s⁻¹.", "r²SCAN+rVV10": 0.9, "rev-vdW-DF2": 1.06, "optB88-vdW": 0.94}, {"member": "bare W(110)", "note": "CF₃COOH → C₂OF₃* + O* + H*, in which further bonds part too. Bonds other than its own changed too, and the energies include that. In r²SCAN+rVV10 that rate is 10^4.3 s⁻¹. Even unreacted, the molecule stays bound for over a second.", "r²SCAN+rVV10": 0.9, "rev-vdW-DF2": 0.9, "optB88-vdW": 0.9}, {"member": "methylated amorphous SiO₂ (a model of SiOCH), with 2.8 Si–CH₃ and 1.4 OH per nm²", "note": "OH* + CF₃COOH → O₂CCF₃* + H₂O. In r²SCAN+rVV10 that rate is 10^-3.8 s⁻¹.", "r²SCAN+rVV10": 1.74, "rev-vdW-DF2": 1.84, "optB88-vdW": 1.71, "HSE06-D3(BJ)": 1.85, "ωB97M-V": 1.74}]}]}